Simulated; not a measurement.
{"series": "Core levels after a step on bare rutile TiO₂(110): MMe₃ dissociates at its bond to Me", "what_changes": "the central atom M", "about": "These values are gathered from the members' own records, and the series may have further members that aren't given here. A pair of members is compared in the methods that have both. The methods disagree on it if two put it in opposite orders, each by more than any stated margin, and it's otherwise too close to tell if one is within that margin. Signs are counted likewise. A percentage is null where the mean size is within the margin. Agreement between methods doesn't show that they're right.", "quantities": [{"quantity": "C 1s binding energy from the clean face's vacuum level, in eV", "methods_and_checks": ["Plane-wave PAW DFT in VASP 6.6.1, as the difference of total energies with and without a core hole, corrected on a surface for the hole's periodic images. Each functional takes the same structure, which r²SCAN+rVV10 in our DFT code relaxed, mostly from a learned potential's proposal. Each element's binding energies are tied to one measured line, so the functionals' agreement on their size shows little, and it's their changes between members that test them. The runs have a frozen core, and on our test molecules r²SCAN's 2p shifts of Al, Si, P and S were on average 6 to 7% larger than all-electron PySCF's, by up to 0.6 eV, and some metals' were off by as large a share or more. A small shift whose initial- and final-state parts nearly cancel can be off by a larger one. A member with unlike atoms of an element gives the sort that its note names. Unless the quantity names an element, that atom can be of another element from one member to the next, as the one that binds comes first. Outside metals each face has its own zero, its vacuum level, so a change of binding energy between faces includes that of their potentials, and spectra wouldn't show it as it stands. Members can differ in their site and coverage, and their own records have the known errors."], "members": [{"member": "Al (monomer)", "note": "1s of C in CH3, bonded to 3 H, and to Ti of the surface; its own record has a doubt; its sort is unchecked against measurements", "r²SCAN": 288.36, "HSE06": 288.5, "PBEsol": 288.36}, {"member": "In", "note": "1s of C in CH3, bonded to 3 H, and to Ti of the surface; its sort is unchecked against measurements", "r²SCAN": 288.54, "HSE06": 288.68, "PBEsol": 288.53}], "agreement": {"margin": 0.1, "all methods": {"on_each_member's_sign": {"agree": 2, "disagree": 0}, "on_each_pair's_order": {"agree": 1, "disagree": 0}}, "HSE06 against r²SCAN": {"on_each_member's_sign": {"agree": 2, "disagree": 0}, "on_each_pair's_order": {"agree": 1, "disagree": 0}, "mean_difference": 0.14, "mean_absolute_difference_as_percent_of_the_mean_size": 0.0, "mean_absolute_difference_in_changes_between_members_as_percent_of_their_mean_size": 0.0}, "PBEsol against r²SCAN": {"on_each_member's_sign": {"agree": 2, "disagree": 0}, "on_each_pair's_order": {"agree": 1, "disagree": 0}, "mean_difference": -0.005, "mean_absolute_difference_as_percent_of_the_mean_size": 0.0, "mean_absolute_difference_in_changes_between_members_as_percent_of_their_mean_size": 5.6}}}, {"quantity": "shift from the substrate's own line, of a surface atom that the species has changed, in eV", "methods_and_checks": ["Plane-wave PAW DFT in VASP 6.6.1, as the difference of total energies with and without a core hole, corrected on a surface for the hole's periodic images. Each functional takes the same structure, which r²SCAN+rVV10 in our DFT code relaxed, mostly from a learned potential's proposal. Each element's binding energies are tied to one measured line, so the functionals' agreement on their size shows little, and it's their changes between members that test them. The runs have a frozen core, and on our test molecules r²SCAN's 2p shifts of Al, Si, P and S were on average 6 to 7% larger than all-electron PySCF's, by up to 0.6 eV, and some metals' were off by as large a share or more. A small shift whose initial- and final-state parts nearly cancel can be off by a larger one. A member with unlike atoms of an element gives the sort that its note names. Unless the quantity names an element, that atom can be of another element from one member to the next, as the one that binds comes first. Outside metals each face has its own zero, its vacuum level, so a change of binding energy between faces includes that of their potentials, and spectra wouldn't show it as it stands. Members can differ in their site and coverage, and their own records have the known errors."], "members": [{"member": "Al (monomer)", "note": "2p3/2 of surface Ti bonded to 5 O, and to C of the species; its own record has a doubt; its sort is unchecked against measurements. Its energy was slow to settle, probably as electrons drifted into a level that the hole pulls down, so every functional's value may include some or all of that transfer.", "HSE06": -0.56}, {"member": "In", "note": "2p3/2 of surface Ti bonded to 5 O, and to C of the species; its own record has a doubt; its sort is unchecked against measurements. Its energy was slow to settle, probably as electrons drifted into a level that the hole pulls down, so every functional's value may include some or all of that transfer.", "HSE06": -0.57, "PBEsol": -0.26}]}]}